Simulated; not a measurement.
{"formula": "Ca2Au3Zn4Ga", "space_group": "P-4m2", "property": "plasma frequency and Fermi velocity", "method": {"name": "r²SCAN", "program": "The DFT code and BoltzTraP2 26.3.1", "known_error": "In our tests on 28 metals, its plasma frequencies missed the measured ones by 13% in the median and were mostly too high, most of all in the magnets Fe and FeSn, at 1.7 and 2.6 times the measured."}, "notes": ["BoltzTraP2 interpolated the bands from 1734 irreducible k-points. The sums over the Fermi surface are at 300 K, without spin–orbit coupling. The plasma frequency is Drude's, unscreened. All electrons are taken to have one mean free path λ, which isn't calculated. Correlations that make electrons heavier are left out."], "values": {"plasma_frequency_eV": 5.52, "rms_fermi_velocity_1e5_m_per_s": 7.49, "resistivity_times_mean_free_path_1e-16_ohm_m2": 13.0, "lowest_plasma_frequency_eV": 3.6, "highest_plasma_frequency_eV": 6.27, "resistivity_times_mean_free_path_along_best_axis_1e-16_ohm_m2": 10.2, "resistivity_times_mean_free_path_along_worst_axis_1e-16_ohm_m2": 29.0}, "structure": {"cell": {"a": 4.192, "c": 11.17}, "sites": [["Ca", "2g", 0, 0.5, 0.2465], ["Au", "1a", 0, 0, 0], ["Au", "2g", 0, 0.5, 0.6394], ["Zn", "1c", 0.5, 0.5, 0.5], ["Zn", "1d", 0, 0, 0.5], ["Zn", "2g", 0, 0.5, 0.865], ["Ga", "1b", 0.5, 0.5, 0]], "relaxed_in": "r²SCAN", "starting_structure": "a calculated one from the Alexandria database"}, "ground_state": {"method": "r²SCAN", "program": "dft", "energy_above_hull_meV_per_atom": 41, "magnetic_order": "none"}, "notes_on_the_results": {"notes": ["The plasma frequency is 6.27 eV in the ab plane and 3.60 along c, with a root mean square of 5.52. On their own k-mesh, these sums have 0.41 states per eV and atom at the Fermi level.", "The resistivity times λ is 10.2 × 10⁻¹⁶ Ω m² in the ab plane and 29.0 along c, with a harmonic mean of 13.0."]}, "run_times": {"this_property": ["r²SCAN single point with band energies (10 atoms, 256 k-points, bands at 50 k-points): 29 s on 4 vCPUs (AMD EPYC).", "r²SCAN single point with band energies, 9 runs (10 atoms, 256 k-points): from 17 s (bands at 105 k-points) to 35 s (bands at 867 k-points) on 16 vCPUs (AMD EPYC), summing to 4.1 min.", "BoltzTraP2, band interpolation and Boltzmann transport, 5 runs (10 atoms, 9 bands): from 8 s (50 irreducible k-points) to 27 s (1,734 irreducible k-points) on 4 vCPUs (AMD EPYC), summing to 69 s.", "Together these used 72 vCPU-minutes."]}}